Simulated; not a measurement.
{"formula": "YSc2AlO", "space_group": "P4/mmm", "property": "optical response and colour of a metal", "method": {"name": "r²SCAN", "program": "dft", "known_error": "In our tests on 21 metals, its reflectance near 633 nm missed the measured one by 4 percentage points in the median, but by 19 to 28 in copper, TiN and AuAl₂, and in an earlier test by 38 in VN."}, "notes": ["The spectrum is that of independent particles, without local fields or spin–orbit coupling. The free electrons' damping isn't calculated, but taken as 0.1 eV. The transitions between bands are smeared by 0.1 eV, and their lifetimes, which would smooth peaks and dips, are left out.", "A reflectance is a flat surface's at normal incidence, and the colour is that of its mirror reflection in daylight. They and ε are means over polarisations. The film is free-standing and has that mean ε, and the sunlight is AM1.5G. The sphere is far smaller than the wavelength, and a value for a range is a mean over photon energy.", "The lowest plasmon is taken as the first energy at which ε₁ rises through zero with an ε₂ under 2, or under 5 if that zero is sharp. The strongest peak of energy loss can lie far higher. Over 8 eV ε₁ often grazes zero, so the plasmon can be many eV wide, and another zero could have counted. Its energy hasn't been tested against measurement."], "structure": {"cell": {"a": 4.407, "c": 4.688}, "sites": [["Y", "1a", 0, 0, 0], ["Sc", "2e", 0, 0.5, 0.5], ["Al", "1c", 0.5, 0.5, 0], ["O", "1b", 0, 0, 0.5]], "relaxed_in": "r²SCAN", "starting_structure": "a calculated one from the Alexandria database"}, "values": {"unscreened_plasma_energy_of_free_electrons_eV": 3.83, "polarisation_of_plasmon_and_onset": "none, as they are those of the mean ε", "lowest_plasmon_eV": 9.11, "interband_onset_eV": null, "reflectance_percent": {"450 nm": 52, "550 nm": 57, "633 nm": 56, "650 nm": 55}, "permittivity_at_633_nm": {"ε1": 2.8, "ε2": 26}, "interband_ε2": {"0.5 eV": 0.11, "0.75 eV": 6.2, "1 eV": 13, "1.25 eV": 18, "1.5 eV": 24, "2 eV": 26, "3 eV": 9.6, "5 eV": 5.6}, "colour_CIELAB": {"L*": 80, "a*": 0, "b*": 3, "C*": 3}, "sunlight_absorbed_by_an_opaque_piece_percent": 47, "daylight_through_a_10_nm_film_percent": 22, "width_of_hyperbolic_range_eV": 0.0, "absorption_of_a_small_sphere_in_water_um2_per_um3": {"400 to 700 nm": 18, "700 to 1350 nm": 4.2}, "mean_interband_ε2_from_800_to_2500_nm": 13}, "ground_state": {"method": "r²SCAN", "program": "dft", "energy_above_hull_meV_per_atom": 27, "magnetic_order": "none"}, "notes_on_the_results": {"notes": ["The free electrons' plasma energy is 3.83 eV (3.8 across c and 3.9 along c). The mean ε₁ first rises through zero at 0.70 eV, but with an ε₂ of 7.9 that is too damped to count as a plasmon. The lowest zero that is sharp, or has little loss, is the plasmon at 9.11 eV.", "Up to 8 eV, the mean ε₂ of the transitions between bands has a local peak of 28 at 1.7 eV. It is already over 1 at 0.3 eV, the lowest energy that is looked at, so no onset is given. But it falls under 1 higher up. Counting only energies below 5 eV, it stays there longest from 0.41 eV, and that stretch ends at 0.62 eV. A clear window, in which it stays under 1 just above the plasmon, is looked for only where the plasmon lies under 5 eV.", "At 633 nm, depending on the polarisation, it reflects 55% across c and 58% along c, a contrast of 2 points by the unrounded values.", "Between 0.5 and 5 eV, a small sphere of it in water absorbs with its most prominent peak at 0.67 eV, where its cross-section for each volume is 10 μm² per μm³ and ε is −4.0 + 6.6i for the polarisation that absorbs most. By 5 eV that cross-section has risen further, to 67. The sphere's plasmon needs ε₁ near −3.5 and a small ε₂.", "From 4.84 eV to 5.54 eV, ε₁ is negative for one polarisation and positive for another, and that is the widest of several such stretches. But to count as hyperbolic it has to be larger in size than ε₂ in both, and no such range is 0.05 eV wide. Within that stretch it comes nearest at 5.20 eV, where ε is 1.2 + 6.1i across c and −3.3 + 6.0i along c."]}, "run_times": {"this_property": ["r²SCAN single point with independent-particle optics (5 atoms, 640 k-points, 320-point k-mesh for the optics, 65 bands, k·p interpolation between the k-points): 25 s on 4 vCPUs (AMD EPYC)."]}}